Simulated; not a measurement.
{"step": "SiN(CH2CH(CH3)(O))(CH3)2* → dmap* + Si*", "abbreviations": {"dmap": "1-dimethylamino-2-propoxide, C5H12NO"}, "face": "Ni(111)", "about": "Part of a network of reactions for the thermal atomic layer deposition of Ni on itself. The slab was cut from the crystal at rev-vdW-DF2's lattice (a = 3.497 Å), and is 6.1 Å thick, with its lowest 50% of atoms held. It's a magnet in rev-vdW-DF2, with up to 0.7 μB on an atom, and the learned potentials that proposed its structures take no spin. In rev-vdW-DF2's tests of this slab with Cl, CO and an adatom, a finer k-mesh than the energies' moved an energy of adsorption by up to 0.01 eV (0.8%), a wider cell (where the site was the same) by 0.007 eV (0.4%), and more held layers by 0.01 eV (0.6%), where the percentages are of those energies' mean size. r²SCAN+rVV10 makes the clean slab a stronger magnet than rev-vdW-DF2 does (0.81 μB an atom against 0.65), and can stand apart on it: counted from CH₄ and H₂, it puts a C atom 0.48 eV higher, against at most 0.13 on the pure metals without spin.", "method": "Plane-wave PAW DFT in our DFT code. rev-vdW-DF2 made the structures and vibrations, from starts that learned potentials proposed, and r²SCAN+rVV10, optB88-vdW and RPBE are single points on those structures. optB88-vdW is close kin to rev-vdW-DF2, so their agreement shows little, and RPBE has no dispersion, so it binds large fragments too weakly. A star marks what is adsorbed. Each fragment is alone in its cell on a clean face, where a film that grows is crowded and rough. Energies are electronic, with no zero-point energy unless they say so. The slab is Ni64, with its lowest 32 atoms held, in a cell of 0.85 nm² by 25 Å, with a dipole correction. Its k-mesh is 2×2 shifted for structures and 3×3 shifted for energies, which are extrapolated from a Gaussian smearing of 0.2 eV. Each energy had a search for lower electronic states. rev-vdW-DF2's also tested for a magnet, and the other methods have spin only where it found one. Wavenumbers are with the slab held still, so by the reduced mass the stretch of a bond to one of its atoms is too low, by up to about half where that atom is much the lighter. Reactants and products are each at their lowest found, and apart, from runs that aren't among those timed here. Atoms count as bonded within 1.22 times the sum of their covalent radii plus 0.1 Å, and hollows of different stacking aren't told apart.", "search": "The learned potential PET-MAD began 18 scans and 40 guesses with the bonds half made, and refined the lowest, which it also tried at 24 other places. Another learned potential climbed from 32 copies of the lowest tops. DFT tried 4 of the lowest paths, and a lower one may exist. Moves between sites and conformers are taken to be faster than the step. One calculator jumped between all these structures, which is the likely cause of any warning on its trajectory's energy.", "known_errors": ["Against 15 barriers of small molecules on Ru, Rh, Ir and NiAl, derived from measurements (three are those of functionals that match molecular beams, one of them RPBE), the mean absolute error was 0.41 eV (46% of the mean size) in rev-vdW-DF2, 0.50 (55%) in r²SCAN+rVV10, 0.35 (39%) in optB88-vdW and 0.16 (18%) in RPBE. On average rev-vdW-DF2 put the 7 from the gas 0.56 eV (77%) too low, the 5 splittings on the surface 0.29 eV (31%) too low and the 3 recombinations 0.28 eV (22%) too high. In rev-vdW-DF2, 29 differences between them of over 0.2 eV (0.87 on average) were 58% off, and 86% had the right sign. So rev-vdW-DF2 missed our pass mark (0.2 eV and 25%, with differences under 50% off and 85% right in sign). RPBE met it. Trends between faces are barely tested. No measured case had a halogen, a precursor or a large ligand, or was on Mo or a silicide.", "A random 162 steps were searched again on PET-MAD alone, about three times as hard and from another seed. In rev-vdW-DF2 its top was over 0.1 eV lower (about 14% of a typical barrier) in 24, and that much higher in 11. Only 10 of the lower ones were converged saddles that lead to the products, and those were at most 0.5 eV lower.", "As a test of the program alone, VASP made r²SCAN+rVV10 single points on the same structures for 1099 steps of smaller fragments without spin. Its barriers differed from our DFT code's by a mean 0.004 eV (0.6% of their mean size), and by at most 0.03."], "outcome": "The top is a saddle that was converged on DFT's forces, with a negative curvature along its mode. DFT relaxations from its two sides gave the structures before and after it. Those could stop at 0.05 eV/Å, so either may be a shelf and no true minimum.", "top_above_the_reactants_eV": {"rev-vdW-DF2": 0.3, "r²SCAN+rVV10": 0.44, "optB88-vdW": 0.24, "RPBE": 0.18, "range": "0.26 eV, 90% of their mean size (0.20 eV without RPBE)"}, "reaction_energy_eV": {"rev-vdW-DF2": -0.32, "r²SCAN+rVV10": -0.37, "optB88-vdW": -0.39, "RPBE": -0.11, "range": "0.28 eV, 94% of their mean size (0.07 eV without RPBE)", "signs": "agree"}, "rates": {"about": "By transition-state theory, at kT/h over the highest in free energy of the top and the two sides, with no tunnelling, diffusion or count of equivalent paths. Where two fragments meet, a constant is per site, and is to be multiplied by both coverages. The adsorbate's atoms vibrate harmonically on a rigid slab, with imaginary modes and those under 50 cm⁻¹ raised to that, which understates the entropy of what is loosely bound.", "°C": [200, 300, 400], "forward": {"rev-vdW-DF2_zero_point_change_to_the_top_eV": -0.06, "rev-vdW-DF2_prefactor_over_the_top_at_300_°C_per_s": "1.9e+13", "log10_rate_constant_per_s": {"rev-vdW-DF2": [10.6, 11.1, 11.4], "r²SCAN+rVV10": [9.2, 9.9, 10.5], "optB88-vdW": [11.2, 11.6, 11.9], "RPBE": [11.9, 12.2, 12.4], "range": [2.7, 2.3, 1.9], "range_without_RPBE": [2.0, 1.7, 1.4]}}, "backward": {"rev-vdW-DF2_zero_point_change_to_the_top_eV": -0.04, "rev-vdW-DF2_prefactor_over_the_top_at_300_°C_per_s": "2.1e+13", "log10_rate_constant_per_s": {"rev-vdW-DF2": [7.0, 8.1, 8.9], "r²SCAN+rVV10": [5.0, 6.5, 7.6], "optB88-vdW": [7.0, 8.1, 8.9], "RPBE": [10.5, 11.0, 11.4], "range": [5.5, 4.5, 3.8], "range_without_RPBE": [2.0, 1.6, 1.3]}}}, "in_rev-vdW-DF2": {"apart": {"SiN(CH2CH(CH3)(O))(CH3)2*": "O to 3 Ni; Si to 4 Ni", "dmap*": "O to 3 Ni; N to 1 Ni", "Si*": "Si to 3 Ni"}, "along_the_path": {"before": {"eV_against_the_top_on_the_structures_mesh": -0.28, "parting_N11–Si20_Å": 2.04, "bonded": "O to 3 Ni; Si to 4 Ni"}, "top": {"eV_against_the_top_on_the_structures_mesh": 0.0, "parting_N11–Si20_Å": 3.06, "bonded": "O to 3 Ni; Si to 4 Ni"}, "after": {"eV_against_the_top_on_the_structures_mesh": -0.17, "parting_N11–Si20_Å": 4.17, "bonded": "O to 3 Ni; Si to 3 Ni"}}, "at_the_top": {"bonds_to_the_slab_Å": {"O7–Ni(s)": [1.96, 1.97, 1.98], "Si20–Ni(s)": [2.15, 2.16, 2.61, 2.63]}, "own_bonds_Å": {"C1–C5": 1.52, "C5–O7": 1.46, "C5–C8": 1.53, "C8–N11": 1.46, "N11–C12": 1.46, "N11–C16": 1.46}, "bader_charge_e": 0.06, "bader_charges_e": {"C1": 0.01, "C5": 0.46, "O7": -1.03, "C8": 0.32, "N11": -0.95, "C12": 0.32, "C16": 0.32, "Si20": 0.55}, "work_function_eV": {"clean": 5.33, "with_it": 3.98}, "d_band_centre_of_the_bonded_atoms_when_clean_eV": -1.46, "moment_of_the_cell_μB": {"clean": 41.45, "with_it": 40.21}, "largest_move_of_a_slab_atom_Å": 0.11, "wavenumbers_cm-1": "88i 39 59 65 101 125 160 195 214 238 251 257 277 322 341 348 402 410 457 525 534 810 829 896 903 1016 1026 1033 1068 1079 1099 1136 1176 1239 1263 1281 1301 1349 1360 1388 1398 1420 1421 1427 1431 1435 1443 1448 2808 2829 2838 2914 2924 2939 2946 2979 2994 2997 3005 3019", "structure_Å": "C1 0.00 0.00 3.26; H2 1.05 -0.09 2.94; H3 -0.05 -0.08 4.35; H4 -0.56 -0.83 2.81; C5 -0.58 1.33 2.81; H6 -1.63 1.42 3.13; O7 -0.61 1.36 1.35; C8 0.26 2.50 3.33; H9 1.12 2.62 2.65; H10 0.66 2.23 4.33; N11 -0.44 3.79 3.42; C12 -1.39 3.79 4.53; H13 -1.89 4.77 4.58; H14 -0.87 3.61 5.50; H15 -2.16 3.02 4.39; C16 0.52 4.88 3.56; H17 1.12 4.78 4.49; H18 -0.01 5.84 3.58; H19 1.20 4.89 2.69; Si20 -2.48 5.26 1.67; Ni(s) -0.61 -0.13 0.06; Ni(s) -1.91 2.08 0.07; Ni(s) 0.65 2.11 0.06; Ni(s) -4.28 6.31 0.08; Ni(s) -3.17 4.14 -0.03; Ni(s) -1.82 6.44 -0.02; Ni(s) -0.67 4.27 0.07"}}, "run_times": ["a search for a fragment's poses with the learned potential PET-MAD (84 atoms): 550 s on 16 vCPUs (AMD EPYC).", "a search for a step's saddles with the learned potential PET-MAD (84 atoms): 1,375 s on 16 vCPUs (AMD EPYC).", "rev-vdW-DF2 search for a saddle and its ends in our DFT code, with the learned potential PET-MAD choosing the steps, 2 runs (84 atoms): 1,554 to 2,296 s each on 16 vCPUs (Intel Xeon).", "rev-vdW-DF2 relaxation of a slab in our DFT code (64 atoms): 78 s on 16 vCPUs (AMD EPYC).", "rev-vdW-DF2 single point on a slab in our DFT code, with a search for lower electronic states, 3 runs (64 to 84 atoms): 123 to 695 s each on 16 vCPUs (AMD EPYC, Intel Xeon).", "r²SCAN+rVV10 single point on a slab in our DFT code, with a search for lower electronic states, 2 runs (64 to 84 atoms): 535 to 859 s each on 16 vCPUs (AMD EPYC).", "optB88-vdW single point on a slab in our DFT code, with a search for lower electronic states, 2 runs (64 to 84 atoms): 175 to 463 s each on 16 vCPUs (AMD EPYC, Intel Xeon).", "RPBE single point on a slab in our DFT code, with a search for lower electronic states, 2 runs (64 to 84 atoms): 161 to 187 s each on 16 vCPUs (AMD EPYC, Intel Xeon).", "searches for saddles and their ends with a learned potential, and not DFT (84 atoms): 31 s on one shared H100.", "rev-vdW-DF2 force constants of an adsorbate by finite differences in our DFT code, 4 runs (84 atoms): 657 to 1,292 s each on 16 vCPUs (AMD EPYC, Intel Xeon)."]}